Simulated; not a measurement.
{"formula": "Sb2TeS2", "space_group": "R3m", "property": "refractive index and optical absorption", "method": {"name": "r²SCAN+rVV10 by independent particles, moved to HSE06's gap, without excitons, local fields, phonons or spin–orbit coupling", "program": "dft", "known_error": "In our tests on 54 crystals with direct gaps over 1.2 eV, it missed the refractive index measured below the gap by 3% on average, while Abbe numbers were about a quarter too high, and absorption near the edge was often only half the measured."}, "notes": ["Local fields would lower the index and the absorption most for light polarised perpendicular to its layers. In our tests on four layered semiconductors, that index less the one within the layers was 0.2 to 0.6 too high, so a large birefringence may be half the real one, and a small one many times too small or of the wrong sign.", "The onsets share the error of HSE06's gap. In our tests on 150 semiconductors to which it gave 1 to 4 eV, HSE06 missed the measured gap by 0.3 eV on average, and was up to about 1 eV too narrow in ionic ones.", "Coordinates of k are in the reciprocal axes of the conventional cell.", "The remaining notes are on the crystal's structure and ground state.", "Without spin–orbit coupling, a narrow gap in r²SCAN+rVV10 of a compound of Sb, Te, Hg or Tl can be too wide as well as too narrow.", "With spin–orbit coupling a gap in r²SCAN+rVV10 is usually too narrow, so it needn't be nearer the real one than the gap without."], "caution": "Some of these results are doubtful; see the notes after them.", "values": {"refractive_index_at_long_wavelengths": 4.65, "electronic_permittivity": 21.6, "refractive_index_at_589_nm": 5.79, "refractive_index_at_589_nm_by_polarisation": {"across c": 6.17, "along c": 5.09}, "birefringence_at_long_wavelengths": 0.543, "birefringence_at_589_nm": 1.081, "abbe_number": null, "onset_of_direct_absorption_at_1_per_μm_eV": 1.06, "onset_above_band_gap_eV": 0.01, "onset_of_direct_absorption_at_10_per_μm_eV": 1.34, "direct_absorption_at_589_nm_per_μm": 53, "efficiency_of_an_ideal_solar_cell_0.5_μm_thick_by_direct_absorption_percent": 31.7}, "structure": {"cell": {"a": 4.026, "c": 28.718}, "sites": [["Sb", "3a", 0, 0, 0], ["Sb", "3a", 0, 0, 0.2121], ["Te", "3a", 0, 0, 0.3958], ["S", "3a", 0, 0, 0.6048], ["S", "3a", 0, 0, 0.8312]], "relaxed_in": "r²SCAN+rVV10", "starting_structure": "a calculated one from the Alexandria database"}, "ground_state": {"method": "r²SCAN+rVV10", "program": "dft", "energy_above_hull_meV_per_atom": 43, "magnetic_order": "none"}, "notes_on_the_results": {"notes": ["Every transition is moved up by 0.19 eV, which makes the least direct gap 1.06 eV, as in HSE06. That is also its band gap, to within 0.02 eV.", "The transition across r²SCAN+rVV10's least direct gap, at a point near k = (0, 0.05, 0.2), is allowed: its Kane energy 2|p|²/m is 2.0 eV, as a mean over polarisations (2.4 across c and 1.3 along c).", "Up to 8 eV, the mean ε₂, smoothed, has peaks of 32 at 2.2 eV and 36 at 2.8 eV.", "Light of 589 nm lies above the direct gap, so the index there is the real part of a complex one, which we haven't tested and which can change fast with the wavelength. The mean index doesn't rise from 656 nm to 486, where it is 6.11 and 4.93, so it has no Abbe number.", "Sunlight (AM1.5G) offers 45.6 mA/cm² above the band gap of 1.05 eV, of which a film 500 nm thick on a mirror, with no reflection at its front, absorbs 45.3. With only the radiative loss of a perfect absorber with that gap, a film's efficiency would be 31.7%.", "Spin–orbit coupling, which is left out, narrows the least direct gap by 0.32 eV, and may move the onsets by as much. A solar cell's efficiency could be far from this one."]}, "run_times": {"this_property": ["HSE06 single point with band energies (5 atoms, 121 k-points, bands at 6 k-points): 49 s on 16 vCPUs (AMD EPYC).", "r²SCAN+rVV10 single point with independent-particle optics, 2 runs (5 atoms, 338 k-points): 28 s (1 k-point for the optics, 9 empty bands) and 7.3 min (25 empty bands) on 4 vCPUs (AMD EPYC).", "Together these used 44 vCPU-minutes."]}}